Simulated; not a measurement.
{"formula": "Mg3Ag4Ga2", "space_group": "C2/m", "property": "optical response and colour of a metal", "method": {"name": "r²SCAN", "program": "dft", "known_error": "In our tests on 21 metals, its reflectance near 633 nm missed the measured one by 4 percentage points in the median, but by 19 to 28 in copper, TiN and AuAl₂, and in an earlier test by 38 in VN."}, "notes": ["The spectrum is that of independent particles, without local fields or spin–orbit coupling. The free electrons' damping isn't calculated, but taken as 0.1 eV. The transitions between bands are smeared by 0.1 eV, and their lifetimes, which would smooth peaks and dips, are left out.", "A reflectance is a flat surface's at normal incidence, and the colour is that of its mirror reflection in daylight. They and ε are means over polarisations. The film is free-standing and has that mean ε, and the sunlight is AM1.5G. The sphere is far smaller than the wavelength, and a value for a range is a mean over photon energy. The dip is the lowest clear local minimum from 390 to 750 nm, and its place is only rough.", "r²SCAN puts the filled d bands of Ag too high, so any transitions from them begin too low, in a true metal by some tenths of an eV.", "The lowest plasmon is taken as the first energy at which ε₁ rises through zero with an ε₂ under 2, or under 5 if that zero is sharp. The strongest peak of energy loss can lie far higher. Over 8 eV ε₁ often grazes zero, so the plasmon can be many eV wide, and another zero could have counted. Its energy hasn't been tested against measurement."], "structure": {"cell": {"a": 9.954, "b": 4.543, "c": 8.521, "beta": 122.63}, "sites": [["Mg", "2a", 0, 0, 0], ["Mg", "4i", 0.3359, 0, 0.3298], ["Ag", "4i", 0.0588, 0, 0.3862], ["Ag", "4i", 0.2828, 0, 0.9376], ["Ga", "4i", 0.3876, 0, 0.7183]], "relaxed_in": "r²SCAN", "starting_structure": "a calculated one from the Alexandria database"}, "values": {"unscreened_plasma_energy_of_free_electrons_eV": 6.6, "least_unscreened_plasma_energy_over_polarisations_eV": 6.09, "polarisation_of_plasmon_and_onset": "in the direction in which the crystal conducts best", "lowest_plasmon_eV": 10.49, "interband_onset_eV": null, "reflectance_percent": {"450 nm": 74, "550 nm": 73, "633 nm": 71, "650 nm": 71}, "permittivity_at_633_nm": {"ε1": -16, "ε2": 21}, "dip_in_reflectance": {"wavelength_nm": 640, "reflectance_percent": 71}, "interband_ε2": {"0.5 eV": 112, "0.75 eV": 61, "1 eV": 38, "1.25 eV": 29, "1.5 eV": 23, "2 eV": 20, "3 eV": 8.9, "5 eV": 2.4}, "plasmonic_quality_−ε1/ε2_at_633_nm": 0.76, "colour_CIELAB": {"L*": 88, "a*": 0, "b*": -1, "C*": 2}, "sunlight_absorbed_by_an_opaque_piece_percent": 23, "daylight_through_a_10_nm_film_percent": 19, "width_of_hyperbolic_range_eV": 0.0, "absorption_of_a_small_sphere_in_water_um2_per_um3": {"400 to 700 nm": 11, "700 to 1350 nm": 3.2}, "mean_interband_ε2_from_800_to_2500_nm": 47}, "ground_state": {"method": "r²SCAN", "program": "dft", "energy_above_hull_meV_per_atom": 30, "magnetic_order": "none"}, "notes_on_the_results": {"notes": ["The free electrons' plasma energy is 6.60 eV (7.0 perpendicular to the ab plane, 6.7 along b and 6.1 along a). The plasmon is given for light polarised in the direction in which the crystal conducts best. With the transitions between bands, the lowest plasmon lies at 10.49 eV, where that polarisation's ε₁ rises through zero and ε₂, with the free electrons' part, is 1.2.", "For light polarised in the direction in which the crystal conducts best, the ε₂ of the transitions between bands is already over 1 at 0.3 eV, the lowest energy that is looked at, so no onset is given. A clear window, in which it stays under 1 just above the plasmon, is looked for only where the plasmon lies under 5 eV.", "At 633 nm, by axis, ε is −27 + 18i at 53° from a, −11 + 26i along b and −9.2 + 19i at 20° from c. Depending on the polarisation, the reflectance runs from 64 to 82%, a contrast of 18 points.", "The absorption of a small sphere of it in water has no strong, clear peak between 0.5 and 5 eV, but rises to 216 μm² per μm³ by 5 eV. The sphere's plasmon needs ε₁ near −3.5 and a small ε₂."]}, "run_times": {"this_property": ["r²SCAN single point with independent-particle optics (9 atoms, 375 k-points, 116 bands, k·p interpolation between the k-points): 4.1 min on 4 vCPUs (Intel Xeon)."]}}